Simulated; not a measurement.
{"formula": "YZn2Sn2", "space_group": "Cmcm", "property": "optical response and colour of a metal", "method": {"name": "r²SCAN", "program": "dft", "known_error": "In our tests on 21 metals, its reflectance near 633 nm missed the measured one by 4 percentage points in the median, but by 19 to 28 in copper, TiN and AuAl₂, and in an earlier test by 38 in VN."}, "notes": ["The spectrum is that of independent particles, without local fields or spin–orbit coupling. The free electrons' damping isn't calculated, but taken as 0.1 eV. The transitions between bands are smeared by 0.1 eV, and their lifetimes, which would smooth peaks and dips, are left out.", "A reflectance is a flat surface's at normal incidence, and the colour is that of its mirror reflection in daylight. They and ε are means over polarisations. The film is free-standing and has that mean ε, and the sunlight is AM1.5G. The sphere is far smaller than the wavelength, and a value for a range is a mean over photon energy. The dip is the lowest clear local minimum from 390 to 750 nm, and its place is only rough.", "The lowest plasmon is taken as the first energy at which ε₁ rises through zero with an ε₂ under 2, or under 5 if that zero is sharp. The strongest peak of energy loss can lie far higher. Over 8 eV ε₁ often grazes zero, so the plasmon can be many eV wide, and another zero could have counted. Its energy hasn't been tested against measurement.", "The remaining notes are on the crystal's structure and ground state.", "r²SCAN puts grey tin, the reference for Sn, about 0.1 eV per atom too far below white tin, the metal (against the real difference in Mehl et al., arXiv:2010.07168). So a metal's formation energy can be about 0.1 eV too high for each Sn atom, as our fit to measured intermetallics also finds, with a wide scatter. That changes its energy above the hull only where elemental Sn is a competing phase."], "structure": {"cell": {"a": 4.332, "b": 22.576, "c": 4.347}, "sites": [["Y", "4c", 0, 0.1403, 0.25], ["Zn", "4c", 0, 0.5359, 0.25], ["Zn", "4c", 0, 0.9691, 0.25], ["Sn", "4c", 0, 0.3852, 0.25], ["Sn", "4c", 0, 0.75, 0.25]], "relaxed_in": "r²SCAN", "starting_structure": "a calculated one from the Alexandria database"}, "values": {"unscreened_plasma_energy_of_free_electrons_eV": 4.82, "least_unscreened_plasma_energy_over_polarisations_eV": 3.28, "polarisation_of_plasmon_and_onset": "along a", "lowest_plasmon_eV": 13.72, "interband_onset_eV": null, "reflectance_percent": {"450 nm": 66, "550 nm": 63, "633 nm": 62, "650 nm": 62}, "permittivity_at_633_nm": {"ε1": -4.4, "ε2": 29}, "dip_in_reflectance": {"wavelength_nm": 650, "reflectance_percent": 62}, "interband_ε2": {"0.5 eV": 80, "0.75 eV": 54, "1 eV": 42, "1.25 eV": 43, "1.5 eV": 39, "2 eV": 29, "3 eV": 17, "5 eV": 5.8}, "plasmonic_quality_−ε1/ε2_at_633_nm": 0.15, "colour_CIELAB": {"L*": 83, "a*": 0, "b*": -3, "C*": 3}, "sunlight_absorbed_by_an_opaque_piece_percent": 33, "daylight_through_a_10_nm_film_percent": 14, "width_of_hyperbolic_range_eV": 0.0, "absorption_of_a_small_sphere_in_water_um2_per_um3": {"400 to 700 nm": 10, "700 to 1350 nm": 3.7}, "mean_interband_ε2_from_800_to_2500_nm": 49}, "ground_state": {"method": "r²SCAN", "program": "dft", "energy_above_hull_meV_per_atom": 54, "magnetic_order": "none"}, "notes_on_the_results": {"notes": ["The free electrons' plasma energy is 4.82 eV (5.5 along a, 3.3 along b and 5.3 along c). The plasmon is given for light polarised along a, where the crystal conducts best. That polarisation's ε₁ first rises through zero at 1.89 eV, but with an ε₂ of 24 that is too damped to count as a plasmon. The lowest zero that is sharp, or has little loss, is the plasmon at 13.72 eV.", "For light polarised along a, the ε₂ of the transitions between bands is already over 1 at 0.3 eV, the lowest energy that is looked at, so no onset is given. A clear window, in which it stays under 1 just above the plasmon, is looked for only where the plasmon lies under 5 eV.", "At 633 nm, by axis, ε is 1.3 + 26i along a, −9.6 + 33i along b and −5.0 + 29i along c. Depending on the polarisation, it reflects 57% along a, 67% along b and 63% along c, a contrast of 10 points.", "The absorption of a small sphere of it in water has no strong, clear peak between 0.5 and 5 eV, but rises to 73 μm² per μm³ by 5 eV. The sphere's plasmon needs ε₁ near −3.5 and a small ε₂.", "From 0.65 eV to 1.42 eV, ε₁ is negative for one polarisation and positive for another, and that is the widest of several such stretches. But to count as hyperbolic it has to be larger in size than ε₂ in both, and no such range is 0.05 eV wide. Within that stretch it comes nearest at 0.92 eV, where ε is −25 + 37i along a, 16 + 54i along b and −26 + 46i along c."]}, "run_times": {"this_property": ["r²SCAN single point with independent-particle optics (10 atoms, 280 k-points, 135 bands, k·p interpolation between the k-points): 2.5 min on 4 vCPUs (AMD EPYC)."]}}